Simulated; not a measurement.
{"subject": "Diffusion of one Cl adatom on Mg(0001)", "series": ["Adatoms on Mg(0001), in which the adatom changes", "Cl adatoms on metals' close-packed faces, in which the substrate's metal changes"], "substrate": "The cell has Mg₆₄ and one adatom, in 12.71 × 12.71 Å at 60°, and is 23.2 Å high. It was cut from the hcp crystal (a = 3.177 Å in r²SCAN+rVV10, and r²SCAN+rVV10's c/a of 1.618), with close-packed rows along x, and its lowest 32 atoms are held. The clean slab was relaxed in each semilocal method, also from one random shake, which found nothing lower by over 0.02 eV. No other reconstruction was tried, whatever the real face does.", "method": {"r²SCAN+rVV10": "Plane-wave PAW in the DFT code, with a cutoff of 450 eV (the middle of a smooth one), 3 × 3 k-points centred on Γ, Gaussian smearing of 0.15 eV extrapolated to zero, and a dipole correction. Sites and saddles were run without spin, unless a test of each found a lower magnetic state. Each site and saddle is converged to 0.03 eV/Å on DFT's own forces, and each saddle's DFT curvature along its path is negative or nearly zero, unless a doubt says otherwise. Forces had an SCF tolerance of 1e-6 eV an atom, which is looser than the default. Each energy had the default, and the program's search for lower electronic states.", "PBEsol": "Converged in the same way at its own lattice constant (-0.0%), with a cutoff of 420 eV. Its points began at r²SCAN+rVV10's, and it had no search of its own for other sites or paths.", "RPBE": "Converged in the same way at its own lattice constant (+1.7%), with a cutoff of 420 eV. Its points began at r²SCAN+rVV10's, and it had no search of its own for other sites or paths.", "search": "The learned potential PET-MAD-S v1.6.0, corrected to this case's 9 r²SCAN+rVV10 points, proposed the structures. From 6 unlike places it found 2 sites and traced 2 paths between sites. Exchange with the surface's atoms isn't covered. Every energy here is DFT's, but which sites a saddle joins, and the stability of each point in other directions, rest on that corrected potential.", "left_out": "The energies have no zero-point or thermal part, and no spin–orbit coupling. The cell is neutral, and the surface has no defects but those named."}, "known_errors": ["Against 87 measured barriers on flat faces, mostly of metals, r²SCAN+rVV10's median error is 26% (0.08 eV), more often too high than too low, which misses our mark of 20%. Between cases that share an adatom or a substrate and differ by over 0.1 eV, it has the right order in 169 of 186 pairs, with a mean error of 47% of the mean difference. The measurements have errors too, and those of different laboratories sometimes differ severalfold. On the 67 that all three have, the median errors are 25% in r²SCAN+rVV10, 26% in PBEsol and 19% in RPBE.", "Against 26 measured adsorption energies of metal atoms, nearly all on metals, r²SCAN+rVV10's median error is 26% (0.53 eV; always guessing the measured median gives 15%), and it binds too strongly in 21. That misses our mark of 10%.", "A harder search from other starts, begun on another potential, was made for 24 random cases of this sort. It changed none of 31 barriers by over 0.03 eV, and 2 more had a value in only one of the searches. Rearranged structures are only met by chance, and it met one over 0.1 eV below the usual search's lowest in 1 of those cases. In one its lowest site was 1.6 eV (20%) higher.", "In 15 random cases on flat metals, two more layers with a finer k-mesh and more vacuum changed barriers by a mean of 0.01 eV (2% of their mean size) and at most 0.03 eV, and adsorption energies by a mean of 0.04 eV (1% or less of their mean size) and at most 0.14 eV. In 1 case the larger cell gave no barrier. In one more the two cells' lowest sites were unlike structures, 2.8 eV apart.", "In 11 random cases on flat metals, a wider cell changed barriers by a mean of 0.01 eV (3% of their mean size) and at most 0.07 eV, and adsorption energies by a mean of 0.04 eV (1% of their mean size) and at most 0.11 eV. In one more the two cells' lowest sites were unlike structures, 1.1 eV apart."], "meanings": "An adsorption energy is from the clean slab and the free atom, and is negative where the atom binds. A barrier for hopping is the highest saddle on the lowest route that was found from the adatom's lowest site to a copy of it, less that site's energy. A structure counts as rearranged, and not as a site, if an atom of the slab has left its place, or if the adatom lies over 2 Å below where it would touch the slab from above (by covalent radii).", "energies_eV": {"barrier for hopping, in the easiest direction": {"r²SCAN+rVV10": 0.178, "PBEsol": 0.137, "RPBE": 0.102}, "adsorption energy": {"r²SCAN+rVV10": -4.247, "PBEsol": -4.271, "RPBE": -3.798}}, "agreement_between_methods": ["The barrier for hopping spans 0.076 eV among these 3 methods, or 55% of their mean size.", "The adsorption energy spans 0.473 eV among these 3 methods, or 12% of their mean size.", "They agree on the sign of each energy that more than one of them gives."], "rates_per_second": {"about": "At 25, 100, 250 and 400 °C, for crossing one copy of that saddle from the site that its barrier counts from, by transition-state theory with no tunnelling or recrossing. Every method takes r²SCAN+rVV10's prefactors, which treat the adatom alone, on a held slab, as a quantum harmonic oscillator. The prefactors haven't been checked against measurements, and an error of 0.1 eV in a barrier changes a rate 49-fold at 25 °C and 5.6-fold at 400 °C.", "hopping, in the easiest direction": {"prefactor": "2.6e12, 2.6e12, 2.6e12, 2.6e12 (from vibrations of 3.5, 3.6 and 5.5 THz at the site, and 4.5 and 5.9 THz across the saddle)", "note": "The barrier is under 3 kT from 250 °C in RPBE, and from 400 °C in PBEsol. The motion is then no longer by separate hops, and the rate is only a scale.", "r²SCAN+rVV10": "2.5e9, 1.0e10, 5.0e10, 1.2e11", "PBEsol": "1.2e10, 3.6e10, 1.2e11, 2.4e11", "RPBE": "4.9e10, 1.1e11, 2.7e11, 4.4e11", "fastest_over_slowest": "19, 11, 5.4, 3.7"}}, "routes_in_r²SCAN+rVV10": {"barrier for hopping, in the easiest direction": "Routes of this height span the whole plane. On the corrected potential one of them has 2 moves, of 1.8 and 1.8 Å, and advances by (-1.6, -2.8) Å."}, "sites_and_saddles_in_r²SCAN+rVV10": {"lowest site": {"place": "an hcp hollow (above an atom of the second layer)", "nearest_neighbours_A": "3 Mg at 2.53", "height_over_the_clean_slab's_outermost_atom_A": 1.6, "most_displaced_atom_of_the_slab": "Mg, by 0.11 Å", "adatom's_Hirshfeld_moment_muB": 0.0, "change_in_the_work_function_eV": 0.0, "atoms_around_the_adatom_A": "Cl 0.00 0.00 0.00; Mg 1.68 -0.97 -1.62; Mg 0.00 1.94 -1.63; Mg -1.68 -0.97 -1.63; Mg 3.24 1.87 -1.69; Mg 0.00 -3.74 -1.69; Mg -3.24 1.87 -1.69"}, "saddle of the hop": {"energy_over_the_lowest_site_eV": 0.178, "place": "a bridge", "nearest_neighbours_A": "2 Mg at 2.45", "height_over_the_clean_slab's_outermost_atom_A": 1.8, "most_displaced_atom_of_the_slab": "Mg, by 0.16 Å", "adatom's_Hirshfeld_moment_muB": 0.0, "change_in_the_work_function_eV": 0.08, "adatom's_rough_share_of_the_motion_along_the_path": 0.93, "atoms_around_the_adatom_A": "Cl 0.00 0.00 0.00; Mg 0.88 1.43 -1.78; Mg -0.80 -1.48 -1.78; Mg -2.40 1.39 -1.86; Mg 2.54 -1.46 -1.90; Mg 0.85 -0.49 -4.41"}, "other site 1": {"energy_over_the_lowest_site_eV": 0.062, "place": "an fcc hollow (above no atom of the second layer)", "nearest_neighbours_A": "3 Mg at 2.54", "height_over_the_clean_slab's_outermost_atom_A": 1.7, "most_displaced_atom_of_the_slab": "Mg, by 0.12 Å", "adatom's_Hirshfeld_moment_muB": 0.0, "change_in_the_work_function_eV": 0.01, "atoms_around_the_adatom_A": "Cl 0.00 0.00 0.00; Mg -1.65 0.95 -1.69; Mg 0.00 -1.90 -1.69; Mg 1.65 0.95 -1.68; Mg -3.23 -1.87 -1.79; Mg 0.00 3.74 -1.79; Mg 3.24 -1.87 -1.79"}}, "clean_surface": {"work_function_eV": {"r²SCAN+rVV10": 3.96, "PBEsol": 3.86, "RPBE": 3.73}}, "free_atom": {"moment_muB": {"r²SCAN+rVV10": 1.0, "PBEsol": 1.0, "RPBE": 1.0}}, "run_times": ["r²SCAN+rVV10 relaxation of a bulk metal in the DFT code (2 atoms): 15 s on 8 vCPUs (AMD EPYC).", "r²SCAN+rVV10 relaxation of a clean slab (64 atoms): 142 s on 16 vCPUs (AMD EPYC).", "search for sites and paths on the learned potential PET-MAD-S v1.6.0 (65 atoms): 52 s on 8 vCPUs (Intel Xeon).", "r²SCAN+rVV10 single points that steer the search in the DFT code, 2 runs (65 atoms): 8 to 14 s each on one H100.", "search for sites and paths on the learned potential PET-MAD-S v1.6.0, corrected to the DFT points so far, 3 runs (65 atoms): 65 to 197 s each on 8 vCPUs (AMD EPYC, Intel Xeon).", "r²SCAN+rVV10 points that settle a minimum, and its search for lower states, in the DFT code, 2 runs (65 atoms): 24 to 26 s each on one H100.", "r²SCAN+rVV10 points that settle a saddle, and its search for lower states, in the DFT code (65 atoms): 28 s on one H100.", "r²SCAN+rVV10 single point of a clean slab, with the search for lower states, in the DFT code (64 atoms): 157 s on 16 vCPUs (AMD EPYC).", "r²SCAN+rVV10 states of a free atom in the DFT code (1 atoms): 175 s on 8 vCPUs (AMD EPYC).", "r²SCAN+rVV10 single points for the adatom's vibrations in the DFT code, 2 runs (65 atoms): 16 to 19 s each on one H100.", "PBEsol relaxation of a bulk metal in the DFT code (2 atoms): 7 s on 8 vCPUs (AMD EPYC).", "PBEsol relaxation of a clean slab, 2 runs (64 atoms): 26 to 138 s each on 16 vCPUs (AMD EPYC, Intel Xeon).", "PBEsol single point of a clean slab, with the search for lower states, in the DFT code (64 atoms): 162 s on 16 vCPUs (Intel Xeon).", "PBEsol states of a free atom in the DFT code (1 atoms): 29 s on 8 vCPUs (AMD EPYC).", "PBEsol points that settle a minimum, and its search for lower states, in the DFT code, 2 runs (65 atoms): 20 to 42 s each on one H100.", "PBEsol points that settle a saddle, and its search for lower states, in the DFT code (65 atoms): 25 s on one H100.", "RPBE relaxation of a bulk metal in the DFT code (2 atoms): 7 s on 8 vCPUs (AMD EPYC).", "RPBE relaxation of a clean slab, 2 runs (64 atoms): 17 to 274 s each on 16 vCPUs (AMD EPYC, Intel Xeon).", "RPBE single point of a clean slab, with the search for lower states, in the DFT code (64 atoms): 136 s on 16 vCPUs (AMD EPYC).", "RPBE states of a free atom in the DFT code (1 atoms): 31 s on 8 vCPUs (AMD EPYC).", "RPBE points that settle a minimum, and its search for lower states, in the DFT code, 2 runs (65 atoms): 20 to 23 s each on one H100.", "RPBE points that settle a saddle, and its search for lower states, in the DFT code (65 atoms): 29 s on one H100."]}